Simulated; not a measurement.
{"formula": "MgIn2Se4", "space_group": "R-3m", "property": "one free layer's structure and bands, and the energy to peel it off the crystal", "method": {"name": "r²SCAN+rVV10, with HSE06 for the gap that is marked so", "program": "dft", "known_error": "In our tests its exfoliation energies lay within the wide scatter of measurements for three crystals and 35% under the one measurement for a fourth, the gaps of 11 monolayers were on average a fifth narrower than tunnelling spectra give on a substrate (which itself narrows them), and the ionisation energies of three dichalcogenides were within 0.15 eV of the usual values on a substrate, so that with the narrow gaps their affinities came out 0.4 to 0.6 eV too large, while wide-gap BN's ionisation energy was 1.5 eV too small. Those tests were all without HSE06."}, "notes": ["The layer's values leave out spin–orbit coupling.", "The shortest contact between the crystal's layers is Se–Se.", "The layer was relaxed with about 14 Å of vacuum between its images, keeping its symmetry, and wasn't tested for distortions or unstable vibrations. Its cell is converged to about 0.3% by its stress, with any steps made between relaxations in fixed cells.", "The space group and the ground state are the bulk crystal's, as are the sizes of the errors in the later notes, though their warnings about the method hold for the layer too."], "caution": "Some of these results are doubtful; see the notes after them.", "values": {"exfoliation_energy_meV_per_Å2": 15.7, "exfoliation_energy_meV_per_atom": 32, "layer_band_gap_eV": 1.23, "layer_gap_is_direct": null, "layer_least_direct_gap_eV": 1.24, "layer_least_direct_gap_at": "Γ", "layer_band_gap_hse06_eV": 1.67, "layer_ionisation_energy_eV": 5.57, "layer_electron_affinity_eV": 4.33, "layer_magnetic_order": "none", "layer_thickness_between_outermost_nuclei_Å": 10.15, "layer_strain_when_freed_percent": -0.2, "layer_spacing_in_the_crystal_Å": 13.27, "shortest_contact_between_layers_Å": 3.92}, "structure": {"free_layer": {"layer_group_in_its_standard_setting": "p-3m1", "cell": {"a": 4.06, "b": 4.06, "gamma": 120.0}, "columns": ["element", "x", "y", "height_Å"], "atoms": [["Mg", 0.0, 0.0, 0.0], ["In", 0.3333, 0.6667, -3.852], ["In", 0.6667, 0.3333, 3.852], ["Se", 0.0, 0.0, -5.073], ["Se", 0.3333, 0.6667, -1.354], ["Se", 0.6667, 0.3333, 1.354], ["Se", 0.0, 0.0, 5.073]], "relaxed_in": "r²SCAN+rVV10"}, "bulk_crystal": {"cell": {"a": 4.067, "c": 39.796}, "sites": [["Mg", "3a", 0, 0, 0], ["In", "6c", 0, 0, 0.2366], ["Se", "6c", 0, 0, 0.1273], ["Se", "6c", 0, 0, 0.2994]], "relaxed_in": "r²SCAN+rVV10", "starting_structure": "a calculated one from the Materials Project"}}, "ground_state": {"method": "r²SCAN+rVV10", "program": "dft", "energy_above_hull_meV_per_atom": 0, "magnetic_order": "none"}, "notes_on_the_results": {"notes": ["The layer's gap comes out indirect, with its valence top at a point 0.1 of the way from Γ to M and its conduction bottom at Γ, but by under 0.1 eV, too little for the method to settle.", "In HSE06, by the DFT code, at the same positions and without spin–orbit coupling, the layer's gap is 1.67 eV, direct or nearly so. The crystal's gap in HSE06 is 1.29 eV.", "The remaining notes are on the crystal's structure and ground state.", "At its size, the gap in r²SCAN+rVV10 is typically 20 to 40% too narrow, by our tests, and can be under half the real one."]}, "run_times": {"this_property": ["r²SCAN+rVV10 single point, 5 runs (7 atoms): from 7 s (64 k-points, cell with vacuum) to 17 s (192 k-points) on 4 vCPUs (AMD EPYC), summing to 57 s.", "r²SCAN+rVV10 single point (7 atoms, 192 k-points): 11 s on 16 vCPUs (AMD EPYC).", "r²SCAN+rVV10 relaxation in a fixed cell, 3 runs (7 atoms, 64 k-points, cell with vacuum, 4 steps): 11 to 18 s each on 4 vCPUs (AMD EPYC), summing to 40 s.", "r²SCAN+rVV10 single point with band energies, 2 runs (7 atoms, 36 k-points, cell with vacuum): 12 s (bands at 34 k-points) and 16 s (bands at 32 k-points) on 4 vCPUs (AMD EPYC).", "HSE06 single point with band energies, 2 runs (7 atoms, bands at 1 k-point): 21 s (100 k-points) and 46 s (98 k-points, cell with vacuum) on 16 vCPUs (AMD EPYC).", "Together these used 29 vCPU-minutes."]}}